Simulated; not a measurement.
{"formula": "CePdSn", "space_group": "Pnma", "property": "orbital make-up of the electronic states", "method": {"name": "r²SCAN, with Löwdin's projections of the states", "program": "our DFT code", "known_error": "In our tests on 61 crystals, our DFT code and VASP agreed within 0.05 eV on a centre and 1 point on a share nine times in ten, but another choice of orbitals often changes a share by 10 to 60% of itself, and typically moves a centre by 0.1 eV, or by 0.3 for an early metal's d and 0.7 for a metal's p."}, "notes": ["Our DFT code projects the states on free atoms' orbitals, made orthogonal by Löwdin's method, and our own script averages over energy, so counts and shares are approximate.", "A shell's centre is the mean energy of the middle 80% of its filled states, over all its element's atoms, and its marks are the means around their 10% and 90% points. Its count includes its share of the bonds, so a formally empty shell has one too.", "Energies are from the Fermi level, and states are counted down to −12 eV, or −17 for Ce 5d, Sn 5s and Sn 5p. A shell may have gaps between its marks, so its centre is a mean and needn't be a level. Weight in a distant band can pull a mark far out, and the centre too.", "Densities of states are of both spins, and are converged to about 5%, except beside narrow peaks and in dips. Those at the Fermi level are averaged over about 0.1 eV, so beside a steep edge they take in its tail.", "The rest of the states lies in shells that aren't named, such as most elements' outer s, or in no orbital, as between the atoms. Most metals' empty p shells aren't projected on, so their neighbours' counts and shares take in part of that weight.", "The d shell of Ce is wide enough to take in part of the neighbours' states, so its weight in the filled states and at the Fermi level can be too high.", "These states are calculated without spin–orbit coupling, which would split Ce 4f and Sn 5p.", "The remaining notes are on the crystal's structure and ground state.", "r²SCAN leaves the 4f electron of trivalent Ce at the Fermi level, which can make an insulator a metal. A partly filled 4f shell has several states in r²SCAN, and a calculation can end in one that is up to 0.1 eV per atom above the lowest.", "r²SCAN can give a metal moments that are too large, or that the real one lacks, and can choose the wrong order."], "structure": {"cell": {"a": 7.559, "b": 4.736, "c": 7.964}, "sites": [["Ce", "4c", -0.0135, 0.25, 0.204], ["Pd", "4c", 0.2037, 0.25, 0.5831], ["Sn", "4c", 0.3129, 0.25, 0.9123]], "relaxed_in": "r²SCAN", "starting_structure": "a measured one from the Crystallography Open Database"}, "values": {"filled_shells": {"Ce 5d": {"electrons_per_atom": 2.1, "centre_eV": -2.18, "lower_mark_eV": -6.2, "upper_mark_eV": -0.3}, "Ce 4f": {"electrons_per_atom": 1.2, "centre_eV": -0.33, "lower_mark_eV": -1.5, "upper_mark_eV": -0.1}, "Pd 4d": {"electrons_per_atom": 9.2, "centre_eV": -3.14, "lower_mark_eV": -4.0, "upper_mark_eV": -2.0}, "Sn 5s": {"electrons_per_atom": 1.3, "centre_eV": -7.43, "lower_mark_eV": -8.2, "upper_mark_eV": -3.5}, "Sn 5p": {"electrons_per_atom": 2.8, "centre_eV": -2.19, "lower_mark_eV": -4.2, "upper_mark_eV": -0.3}}, "states_at_the_fermi_level_per_eV_per_atom": 0.84, "mean_states_per_eV_per_atom_in_ranges_from_the_fermi_level": {"−1.5 to 0 eV": 0.92, "−0.3 to 0 eV": 1.45, "0 to 0.3 eV": 0.6, "0 to 1.5 eV": 1.67}, "shares_at_the_fermi_level_percent": {"Ce 4f": 29, "Sn 5p": 28, "Ce 5d": 27, "Pd 4d": 10, "Sn 5s": 1, "the rest": 5}, "states_at_the_fermi_level_per_eV_per_atom_of_its_element": {"Ce 5d": 0.68, "Ce 4f": 0.72, "Pd 4d": 0.26, "Sn 5s": 0.028, "Sn 5p": 0.69}}, "ground_state": {"method": "r²SCAN", "program": "our DFT code", "energy_above_hull_meV_per_atom": 0, "magnetic_order": "antiferromagnetic"}, "notes_on_the_results": {"notes": ["Within 1.5 eV of the Fermi level the density of states, per eV and atom and averaged over about 0.1 eV, is highest (5.68) at the upper end of that range. Within 1.5 eV of the Fermi level it is lowest (0.40) at the lower end of that range."]}, "run_times": {"this_property": ["Our DFT code, r²SCAN single point with density of states (24 atoms, 100 k-points, 567-point k-mesh for the density of states, spin-polarised): 4.7 min on 16 vCPUs (AMD EPYC)."]}}